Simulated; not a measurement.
{"material": "amorphous Mg₇₀Zn₂₇Ag₃", "nominal_atomic_percent": {"Ag": 3.0, "Mg": 70.0, "Zn": 27.0}, "how_its_cells_were_made": "The learned potential PET-MAD-S 1.6 cooled 6 melts of about 100 atoms (starting temperature 1100 to 1200 K) at 12 to 13 K/ps, with its pressure corrected to DFT's, to 45% of their starting temperature, and then to 300 K in a few ps. VASP, in r²SCAN at one k-point, without spin, then relaxed each glass's atoms and volume at 0 K. So fast a quench leaves more disorder than a real glass has, and the composition may really crystallise or unmix.", "cell": "Number 3 of 6. One cell's values scatter about the glass's.", "atoms_in_the_cell": {"Ag": 2, "Mg": 69, "Zn": 27}, "structure": {"method": "A learned potential's quench, relaxed in r²SCAN by VASP.", "cubic_cell_side_angstrom": 12.498, "positions_angstrom": {"Ag": [[3.49, 0.02, 8.72], [11.85, 1.19, 5.62]], "Mg": [[1.28, 7.17, 10.05], [2.68, 2.25, 10.28], [0.62, 3.22, 0.29], [0.85, 9.71, 11.75], [9.95, 7.44, 2.36], [4.81, 2.49, 7.82], [5.55, 0.76, 10.35], [11.99, 6.31, 12.47], [3.13, 11.99, 11.75], [10.29, 2.38, 1.33], [5.29, 8.75, 2.56], [3.01, 5.01, 11.96], [2.91, 9.87, 9.53], [12.0, 6.5, 4.51], [1.35, 5.48, 2.26], [9.95, 6.36, 6.7], [9.37, 8.96, 5.19], [8.05, 4.12, 6.56], [12.31, 9.61, 8.88], [4.32, 5.76, 2.93], [5.16, 4.9, 5.98], [1.86, 8.39, 6.63], [8.46, 5.11, 1.42], [9.96, 4.27, 11.44], [0.76, 12.42, 9.86], [5.24, 9.52, 12.1], [2.19, 5.2, 5.34], [6.47, 9.88, 5.54], [8.3, 12.15, 9.92], [9.42, 8.71, 8.72], [0.28, 4.04, 9.84], [6.26, 12.41, 7.45], [8.01, 10.21, 2.48], [12.5, 9.57, 4.29], [4.43, 7.64, 5.27], [3.03, 4.93, 8.65], [12.42, 0.2, 0.36], [8.39, 9.63, 11.7], [5.44, 12.09, 3.6], [11.07, 11.13, 6.28], [7.66, 2.82, 9.38], [6.06, 12.24, 0.68], [2.85, 0.87, 1.83], [8.46, 12.01, 4.86], [6.9, 4.02, 3.56], [1.52, 0.14, 4.4], [7.29, 7.0, 3.96], [11.1, 12.34, 3.19], [8.5, 5.74, 9.21], [9.19, 12.29, 0.45], [6.29, 9.98, 9.03], [9.3, 1.3, 7.22], [7.39, 2.37, 12.47], [3.67, 2.56, 4.44], [10.68, 1.53, 10.66], [7.1, 7.3, 7.11], [10.96, 9.96, 1.16], [1.36, 10.68, 2.02], [6.52, 7.42, 10.49], [3.19, 10.22, 4.39], [6.53, 1.8, 5.28], [1.8, 2.27, 7.02], [11.51, 3.81, 6.09], [1.49, 11.46, 7.04], [2.81, 8.08, 0.98], [9.56, 2.4, 4.27], [0.26, 6.04, 7.55], [0.4, 2.73, 3.37], [4.33, 7.56, 8.24]], "Zn": [[4.39, 2.18, 12.44], [3.11, 3.52, 1.82], [10.3, 3.88, 8.61], [8.55, 10.93, 7.4], [9.44, 5.21, 4.15], [5.2, 6.76, 0.41], [7.44, 7.81, 1.04], [11.07, 6.34, 9.77], [3.75, 7.49, 10.93], [11.9, 1.88, 8.21], [0.24, 8.04, 2.0], [10.8, 12.04, 8.73], [9.11, 6.89, 11.75], [10.97, 8.5, 11.06], [5.89, 5.13, 8.59], [4.16, 10.21, 7.07], [2.09, 7.66, 3.77], [10.82, 11.04, 11.03], [5.45, 2.13, 2.25], [7.15, 4.98, 11.46], [3.94, 10.8, 1.63], [3.92, 0.21, 5.98], [5.62, 4.33, 0.94], [5.15, 3.67, 10.53], [11.64, 8.44, 6.61], [11.18, 4.75, 2.25], [7.84, 0.98, 2.58]]}}, "density": {"method": "The volume that VASP's r²SCAN gave after the learned potential's quench.", "known_error": "Against 31 measured amorphous metals it was 3% high on average, and its root-mean-square error in a change was 9%.", "g_per_cm3": 3.11}, "resistivity": {"method": "Calculated by the Kubo–Greenwood formula, in r²SCAN without spin, by our plane-wave PAW DFT code, at 500 eV on a shifted 3×3×3 mesh. The formula's delta function is broadened to a half-width of 0.1 eV at 1/e of its height. The conductivity is averaged over the axes. The structure is VASP's relaxed one, with no thermal motion, so the temperature enters only by the Fermi function. Spin–orbit coupling, localisation beyond the cell, and a real sample's impurities, voids and surfaces are left out.", "known_error": "It narrowly missed our bar on 93 measured amorphous metals with under 40% of Mn, Fe and Co. It was about 10% low on average, and the root-mean-square error of the logarithm was 26% (32% among films), against 53% for one constant. By a split made afterwards, the 71 that are based on transition metals give 21% against 28%, with 83% of clearly different pairs in the right order, where our bar is 85%. All ten that measure over 300 µΩ cm came out at 0.4 to 0.7 of that. Only one of the 93 held nitrogen, and none was a boride or phosphide of an early transition metal.", "cautions": ["Some of these results are doubtful; see the notes after them."], "at_300_k_microohm_cm": 45.6, "at_other_broadenings_microohm_cm": {"0.05 eV": 51.1, "0.2 eV": 48.4, "0.4 eV": 54.5}, "notes_on_the_results": {"cautions": ["In this cell, the program found no broadening at which the conductivity is level at 300 K.", "Among the 16 checked alloys that were calculated at under 100 µΩ cm, one constant did nearly as well as this method (27% against 24%), and so good a conductor can need a larger cell."]}}, "density_of_states": {"method": "Our sums over the same levels, in r²SCAN without spin, by our plane-wave PAW DFT code, each broadened by exp(−x²/s²) with s = 0.15 eV, and counting both spins.", "known_error": "It wasn't checked against measurements. A measured Sommerfeld coefficient is larger than the bare one, by the electrons' coupling to vibrations and spins.", "at_the_fermi_level_per_ev_and_atom": 0.36}, "run_times": ["r²SCAN ground state and Kubo–Greenwood sums in our DFT code (98 atoms): 168 s on 16 vCPUs (AMD EPYC)."]}